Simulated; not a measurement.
{"formula": "Sr2Pd4Ge3As", "space_group": "P-4m2", "property": "orbital make-up of the electronic states", "method": {"name": "r²SCAN, with Löwdin's projections of the states", "program": "our DFT code", "known_error": "In our tests on 61 crystals, our DFT code and VASP agreed within 0.05 eV on a centre and 1 point on a share nine times in ten, but another choice of orbitals often changes a share by 10 to 60% of itself, and typically moves a centre by 0.1 eV, or by 0.3 for an early metal's d and 0.7 for a metal's p."}, "notes": ["Our DFT code projects the states on free atoms' orbitals, made orthogonal by Löwdin's method, and our own script averages over energy, so counts and shares are approximate.", "A shell's centre is the mean energy of the middle 80% of its filled states, over all its element's atoms, and its marks are the means around their 10% and 90% points. Its count includes its share of the bonds, so a formally empty shell has one too.", "Energies are from the Fermi level, and states are counted down to −12 eV, or −17 for Ge 4s, Ge 4p, As 4s and As 4p. A shell may have gaps between its marks, so its centre is a mean and needn't be a level. Weight in a distant band can pull a mark far out, and the centre too.", "Densities of states are of both spins, and are converged to about 5%, except beside narrow peaks and in dips. Those at the Fermi level are averaged over about 0.1 eV, so beside a steep edge they take in its tail.", "The rest of the states lies in shells that aren't named, such as most elements' outer s, or in no orbital, as between the atoms. Most metals' empty p shells aren't projected on, so their neighbours' counts and shares take in part of that weight.", "The empty d shell of Sr is projected on for the shares, and not for the counts.", "The d shell of Sr is wide enough to take in part of the neighbours' states, so its weight at the Fermi level can be too high."], "structure": {"cell": {"a": 4.464, "c": 9.998}, "sites": [["Sr", "2g", 0, 0.5, 0.2549], ["Pd", "1a", 0, 0, 0], ["Pd", "1b", 0.5, 0.5, 0], ["Pd", "2g", 0, 0.5, 0.6265], ["Ge", "1c", 0.5, 0.5, 0.5], ["Ge", "2g", 0, 0.5, 0.8806], ["As", "1d", 0, 0, 0.5]], "relaxed_in": "r²SCAN", "starting_structure": "a calculated one from the Alexandria database"}, "values": {"filled_shells": {"Pd 4d": {"electrons_per_atom": 9.3, "centre_eV": -3.52, "lower_mark_eV": -5.0, "upper_mark_eV": -1.9}, "Ge 4s": {"electrons_per_atom": 1.6, "centre_eV": -8.69, "lower_mark_eV": -9.8, "upper_mark_eV": -2.4}, "Ge 4p": {"electrons_per_atom": 3.0, "centre_eV": -3.05, "lower_mark_eV": -5.3, "upper_mark_eV": -0.5}, "As 4s": {"electrons_per_atom": 1.7, "centre_eV": -11.24, "lower_mark_eV": -12.3, "upper_mark_eV": -4.5}, "As 4p": {"electrons_per_atom": 3.8, "centre_eV": -3.47, "lower_mark_eV": -6.1, "upper_mark_eV": -0.7}}, "states_at_the_fermi_level_per_eV_per_atom": 0.44, "mean_states_per_eV_per_atom_in_ranges_from_the_fermi_level": {"−1.5 to 0 eV": 0.5, "−0.3 to 0 eV": 0.43, "0 to 0.3 eV": 0.45, "0 to 1.5 eV": 0.38}, "shares_at_the_fermi_level_percent": {"Ge 4p": 39, "Pd 4d": 26, "Sr 4d": 17, "As 4p": 7, "Ge 4s": 4, "As 4s": 1, "the rest": 6}, "states_at_the_fermi_level_per_eV_per_atom_of_its_element": {"Sr 4d": 0.37, "Pd 4d": 0.29, "Ge 4s": 0.055, "Ge 4p": 0.58, "As 4s": 0.038, "As 4p": 0.32}}, "ground_state": {"method": "r²SCAN", "program": "our DFT code", "energy_above_hull_meV_per_atom": 46, "magnetic_order": "none"}, "notes_on_the_results": {"notes": ["Within 1.5 eV of the Fermi level the density of states, per eV and atom and averaged over about 0.1 eV, is highest (0.63) at −0.85 eV. Within 1.5 eV of the Fermi level it is lowest (0.27) at +1.40 eV."]}, "run_times": {"this_property": ["Our DFT code, r²SCAN single point with density of states, 2 runs (10 atoms, 256 k-points, 1,575-point k-mesh for the density of states): 34 to 38 s each on 16 vCPUs (AMD EPYC).", "Of these, the runs added for the analysis of the shells (methods run: r²SCAN) used 10 vCPU-minutes.", "Of these, the runs added for the analysis of the Fermi level (methods run: r²SCAN) used 9.1 vCPU-minutes.", "A calculation may also rest on runs that weren't added for it."]}}